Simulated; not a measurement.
{"formula": "BaGa2Te4", "space_group": "P4/nbm", "property": "relaxed structure and formation energy", "method": {"name": "r²SCAN+rVV10", "program": "dft"}, "notes": ["A learned potential took the relaxation's first steps, and DFT finished it. No distortion of lower symmetry was looked for, except any that an order of spins or orbitals brings, so the crystal may be unstable against one.", "The values with spin–orbit coupling rest on a further run, with no atom moved. All the others leave it out.", "The hull is built from a list of measured and predicted phases of these elements, in the same method. Most of those were relaxed by a learned potential and then loosely by DFT, which in a few left the potential's cell as it was.", "A label such as Ga1 counts that element's sites, in the structure's order.", "The formation energy is relative to bcc Ba, α-Ga and trigonal Te.", "Without spin–orbit coupling, a narrow gap in r²SCAN+rVV10 of a compound of Sb, Te, Hg or Tl can be too wide as well as too narrow.", "With spin–orbit coupling a gap in r²SCAN+rVV10 is usually too narrow, so it needn't be nearer the real one than the gap without."], "structure": {"origin_choice": 2, "cell": {"a": 8.495, "c": 6.73}, "sites": [["Ba", "2a", 0.25, 0.25, 0], ["Ga", "2c", 0.75, 0.25, 0], ["Ga", "2d", 0.75, 0.25, 0.5], ["Te", "8m", 0.0807, 0.9193, 0.2519]], "relaxed_in": "r²SCAN+rVV10", "before_relaxation": {"source": "a guess, made by putting other elements into another crystal's structure, and relaxing or resizing it with learned potentials", "space_group": "P4/nbm", "origin_choice": 2, "cell": {"a": 8.574, "c": 6.734}, "sites": [["Ba", "2a", 0.25, 0.25, 0], ["Ga", "2c", 0.75, 0.25, 0], ["Ga", "2d", 0.75, 0.25, 0.5], ["Te", "8m", 0.0818, 0.9182, 0.2516]]}}, "values": {"formation_energy_eV_per_atom": -0.932, "energy_above_hull_meV_per_atom": 0, "cohesive_energy_eV_per_atom": 3.55, "band_gap_eV": 0.78, "gap_is_direct": true, "least_direct_gap_eV": 0.78, "density_g_per_cm3": 5.38, "volume_Å3_per_atom": 34.69, "magnetic_order": "none", "formation_energy_with_spin_orbit_eV_per_atom": -0.925, "band_gap_with_spin_orbit_eV": 0.54, "least_direct_gap_with_spin_orbit_eV": 0.54, "dimensions_of_bonding": 3, "is_polar": false, "nearest_neighbours_Å": {"Ga–Te": 2.63, "Ba–Te": 3.58}, "neighbours": {"Ba": "8 Te at 3.58 Å", "Ga1": "4 Te at 2.65 Å [GaTe₄ tetrahedron, angles 100 to 114°]", "Ga2": "4 Te at 2.63 Å [GaTe₄ tetrahedron, angles 101 to 114°]", "Te": "2 Ga at 2.63 and 2.65 Å (79° apart) and 2 Ba at 3.58 Å"}, "shortest_distances_of_other_pairs_Å": {"Ga–Ga": 3.36}, "lowest_mixture_of_other_formulas": [{"formula": "BaGa4Te7", "space_group": "Pmn2_1", "share_of_atoms": 0.857, "formation_energy_eV_per_atom": -0.679, "structure_is_by_analogy": true}, {"formula": "BaTe", "space_group": "Fm-3m", "share_of_atoms": 0.143, "formation_energy_eV_per_atom": -2.114, "structure_is_from": "the Materials Project"}], "energy_above_that_mixture_meV_per_atom": -48}, "notes_on_the_results": {"notes": ["Through its 8 Te, Ba shares edges with 4 Ba and 4 Ga, and corners with 8 Ga. Through its 4 Te, Ga1 shares edges with 4 Ba and 2 Ga. Through its 4 Te, Ga2 shares edges with 2 Ga, and corners with 8 Ba.", "Another structure of this formula, one built by analogy with a form of SrGa₂Te₄, in space group Cccm, lies 1 meV per atom above the crystal, which counts as a tie, and has nearly the same volume.", "The relaxed crystal is itself among the listed phases, one built by analogy with a form of BaAl₂Te₄.", "No moments survive from a start with parallel spins.", "The band gap is direct, at Γ."], "on_the_method": {"known_error": "On compounds with a large volume per atom in our tests, it missed measured formation enthalpies by 0.06 eV per atom and volumes by 1.7% on average. Its competing phases and elements may have used any of our builds. Put on one zero, their energies agreed within 0.13 meV per atom in nine of ten, but about one magnetic run in fifty ended in another state."}}, "run_times": {"relaxation_and_ground_state": ["The learned potential PET-MAD, first guess at the structure, which DFT may not use (14 atoms): 17 s on 4 vCPUs (AMD EPYC).", "r²SCAN+rVV10 single point, 3 runs (14 atoms): from 12 s (24 k-points) to 26 s (24 k-points, spin-polarised) on 4 vCPUs (AMD EPYC), summing to 61 s.", "r²SCAN+rVV10 relaxation (14 atoms, 54 k-points, 6 steps): 12 s on 16 vCPUs (AMD EPYC).", "r²SCAN+rVV10 single point with band energies, 2 runs (14 atoms, 54 k-points): 9 s (bands at 20 k-points) and 15 s (bands at 54 k-points) on 16 vCPUs (AMD EPYC).", "r²SCAN+rVV10+SOC single point with band energies, 2 runs (14 atoms, 24 k-points): 12 s (bands at 9 k-points) and 17 s (with a search for the band edges over many further k-points) on 16 vCPUs (AMD EPYC).", "Together these used 23 vCPU-minutes."]}}